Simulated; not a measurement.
{"formula": "Sn2OF2", "space_group": "P4_2/nmc", "property": "refractive index and optical absorption", "method": {"name": "r²SCAN by independent particles, moved to HSE06's gap, without excitons, local fields, phonons or spin–orbit coupling", "program": "dft", "known_error": "In our tests on 54 crystals with direct gaps over 1.2 eV, it missed the refractive index measured below the gap by 3% on average, while Abbe numbers were about a quarter too high, and absorption near the edge was often only half the measured."}, "notes": ["The onsets share the error of HSE06's gap. In our tests on 31 oxides and halides of Zn, Cd, Ga, In, Ge, Sn or Sb, HSE06's gap was nearly always narrower than the measured one, by 0.55 eV on average.", "The remaining notes are on the crystal's structure and ground state.", "The gap in r²SCAN is typically 20 to 30% too narrow, by our tests."], "caution": "The crystal's structure or ground state is in some doubt; see the notes after the results.", "values": {"refractive_index_at_long_wavelengths": 2.15, "electronic_permittivity": 4.64, "refractive_index_at_589_nm": 2.27, "refractive_index_at_589_nm_by_polarisation": {"across c": 2.27, "along c": 2.28}, "birefringence_at_long_wavelengths": 0.017, "birefringence_at_589_nm": 0.015, "abbe_number": 13, "onset_of_direct_absorption_at_1_per_μm_eV": 3.61, "onset_above_band_gap_eV": 0.53, "onset_of_direct_absorption_at_10_per_μm_eV": 3.79, "direct_absorption_at_589_nm_per_μm": 0, "efficiency_of_an_ideal_solar_cell_0.5_μm_thick_by_direct_absorption_percent": 1.1}, "structure": {"origin_choice": 2, "cell": {"a": 7.864, "c": 5.582}, "sites": [["Sn", "8g", 0.25, 0.0216, 0.0553], ["O", "4d", 0.25, 0.25, 0.3579], ["F", "8f", 0.5527, 0.4473, 0.25]], "relaxed_in": "r²SCAN", "starting_structure": "a calculated one from the Open Quantum Materials Database"}, "ground_state": {"method": "r²SCAN", "program": "dft", "energy_above_hull_meV_per_atom": 86, "magnetic_order": "none"}, "notes_on_the_results": {"notes": ["Every transition is moved up by 0.48 eV, which makes the least direct gap 3.24 eV, as in HSE06. The band gap in HSE06 is 3.08 eV, and without phonons nothing is absorbed between the two.", "The transition across r²SCAN's least direct gap, at Γ, is forbidden or nearly so: its Kane energy 2|p|²/m is under 0.01 eV. The first transition at that point whose mean Kane energy is 1 eV or more lies 0.47 eV higher.", "Direct absorption that is under 1 per μm, but can still matter in a thick piece, begins at the least direct gap of 3.24 eV.", "Some polarisation reaches 1 per μm at 3.53 eV, and at 3.67 eV all of them do, a spread of 0.13 eV. By axis, it is first reached at 3.53 eV across c and 3.67 eV along c.", "Up to 10 eV, the mean ε₂, smoothed by 0.1 eV, has peaks of 7.7 at 4.6 eV, 5.3 at 6.2 eV and 4.8 at 7.6 eV.", "Sunlight (AM1.5G) offers 1.4 mA/cm² above the band gap of 3.08 eV, of which a film 500 nm thick on a mirror, with no reflection at its front, absorbs 0.4 by direct transitions. With only the radiative loss of a perfect absorber with that gap, a film's efficiency would be 1.1%.", "The remaining notes are on the crystal's structure and ground state.", "Another structure of this formula, a measured one (COD 2106752) in space group C2/m, lies 78 meV per atom below the crystal."]}, "run_times": {"this_property": ["HSE06 single point with band energies (20 atoms, 36 k-points, bands at 3 k-points): 24 s on 16 vCPUs (AMD EPYC).", "r²SCAN single point with independent-particle optics (20 atoms, 48 k-points, 12-point k-mesh for the optics, 166 bands, k·p interpolation between the k-points): 58 s on 4 vCPUs (AMD EPYC).", "r²SCAN single point with independent-particle optics (20 atoms, 48 k-points, 1 k-point for the optics, 35 empty bands): 20 s on 4 vCPUs (AMD EPYC).", "Together these used 12 vCPU-minutes."]}}